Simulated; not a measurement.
{"formula": "Cs2OsO3", "space_group": "P6_3/mmc", "property": "Bader charges", "method": {"name": "r²SCAN+rVV10, with Bader's analysis of the density", "program": "our DFT code", "known_error": "In our tests on over 100 crystals, our DFT code's and VASP's mean charges of an element differed by 0.01 e in the median, and by about 0.3 e at most, in perchlorates, where our DFT code's match a calculation with all the electrons."}, "notes": ["A Bader charge is not an oxidation state: in a salt it's usually smaller, and in an alloy it also counts how the atoms share the space.", "Our own script averages the atoms' charges, and gives any maximum of the density on a bond between two like atoms of a non-metal or metalloid to those atoms.", "The values leave out spin–orbit coupling.", "The remaining notes are on the crystal's structure and ground state.", "Without a U, the gap in r²SCAN+rVV10 of a compound with moments on an open d shell can be several times too narrow.", "With spin–orbit coupling a gap in r²SCAN+rVV10 is usually too narrow, so it needn't be nearer the real one than the gap without.", "The magnetic orders were compared without spin–orbit coupling, which is strong on Os, and can change which is lowest.", "r²SCAN+rVV10 can choose the wrong magnetic order, or give one to a crystal that really has none."], "structure": {"cell": {"a": 6.766, "c": 8.226}, "sites": [["Cs", "2a", 0, 0, 0], ["Cs", "2c", "1/3", "2/3", 0.25], ["Os", "2d", "1/3", "2/3", 0.75], ["O", "6h", 0.8183, 0.6366, 0.25]], "relaxed_in": "r²SCAN+rVV10", "starting_structure": "a calculated one from the Alexandria database"}, "values": {"mean_charges_e": {"Cs": 0.87, "Os": 1.44, "O": -1.06}, "mean_basin_volumes_Å3": {"Cs": 38.5, "Os": 29.1, "O": 19.0}}, "ground_state": {"method": "r²SCAN+rVV10", "program": "our DFT code", "energy_above_hull_meV_per_atom": 67, "magnetic_order": "antiferromagnetic"}, "run_times": {"this_property": ["Our DFT code, r²SCAN+rVV10 single point with Bader charges (12 atoms, 180 k-points, spin-polarised): 31 s on 16 vCPUs (Intel Xeon)."]}}